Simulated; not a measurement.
{"formula": "Ba2Mn(PO4)2", "space_group": "P2_1/c", "property": "electronic permittivity and Born charges", "method": {"name": "HSE06 perturbation theory, with the ions held, on the structure from r²SCAN+U (U = 1.7 eV on Mn), in its magnetic order", "program": "dft", "known_error": "In our tests of HSE06 on 15 magnetic insulators, beside four in which it gave no value or didn't finish, the electronic permittivity was typically 6% from the measured one, and no crystal's mean error was much over 10%, except in two compounds of Eu, whose values were 20 and 51% too high."}, "notes": ["The indices and the reflectance, at normal incidence, hold well below the gap and above the vibrations, and the polarisability is by Clausius and Mossotti's relation. A single permittivity is a mean over directions, and the single index and the reflectance follow from the mean electronic permittivity. The principal indices are listed lowest first, and the birefringence is their spread.", "Tensors have x along a and y in the plane of a and b, and a Born tensor is that of the atom at its site's listed position, with a row for each direction of the field. An element's sites are numbered in the structure's order.", "The structure's stability wasn't tested in HSE06.", "The remaining notes are on the crystal's structure and ground state.", "In our tests on oxides of divalent Mn or Ni, the gap in r²SCAN with a U was mostly too narrow, by up to 1.8 eV.", "r²SCAN+U can choose the wrong magnetic order, or give one to a crystal that really has none."], "structure": {"cell": {"a": 5.32, "b": 9.019, "c": 17.102, "beta": 107.84}, "sites": [["Ba", "4e", 0.0336, 0.1571, 0.2705], ["Ba", "4e", 0.1841, 0.7027, 0.9793], ["Mn", "4e", 0.4036, 0.017, 0.1364], ["P", "4e", 0.1828, 0.0951, 0.9219], ["P", "4e", 0.426, 0.1051, 0.6627], ["O", "4e", 0.1011, 0.6505, 0.6228], ["O", "4e", 0.216, 0.5604, 0.3878], ["O", "4e", 0.2281, 0.0964, 0.0142], ["O", "4e", 0.2611, 0.0339, 0.5811], ["O", "4e", 0.2797, 0.6145, 0.833], ["O", "4e", 0.313, 0.2384, 0.1692], ["O", "4e", 0.3819, 0.197, 0.8987], ["O", "4e", 0.4009, 0.0102, 0.7356]], "relaxed_in": "r²SCAN+U (U = 1.7 eV on Mn)", "starting_structure": "a measured one from the Crystallography Open Database"}, "values": {"electronic_permittivity": 2.78, "refractive_index": 1.67, "principal_refractive_indices": [1.657, 1.67, 1.677], "birefringence": 0.02, "reflectance_below_the_gap": 0.063, "electronic_polarisability_Å3_per_formula_unit": 17.4, "electronic_permittivity_tensor": [[2.79, 0, 0], [0, 2.74, 0], [0, 0, 2.81]], "born_charges_e": [{"site": "Ba1", "mean": 2.7, "tensor": [[2.64, -0.02, 0.03], [0.12, 2.72, 0.23], [-0.01, 0.18, 2.75]]}, {"site": "Ba2", "mean": 2.69, "tensor": [[2.58, 0.07, 0.05], [0.13, 2.74, 0.01], [0.08, -0.03, 2.76]]}, {"site": "Mn", "mean": 2.38, "tensor": [[2.38, 0.02, 0.01], [-0.13, 2.22, -0.05], [0.08, -0.03, 2.55]]}, {"site": "P1", "mean": 3.24, "tensor": [[3.43, -0.12, -0.15], [-0.04, 2.92, 0.09], [-0.19, 0.07, 3.36]]}, {"site": "P2", "mean": 3.48, "tensor": [[3.45, 0, 0.1], [-0.06, 3.49, -0.18], [0.04, -0.27, 3.51]]}, {"site": "O1", "mean": -1.77, "tensor": [[-2.21, 0.05, -0.27], [0, -1.46, -0.19], [-0.25, -0.19, -1.64]]}, {"site": "O2", "mean": -1.81, "tensor": [[-1.66, -0.12, 0.21], [-0.07, -2.15, 0.34], [0.17, 0.31, -1.62]]}, {"site": "O3", "mean": -1.72, "tensor": [[-1.38, 0.14, 0.17], [0.13, -1.19, 0.02], [0.18, 0.11, -2.6]]}, {"site": "O4", "mean": -1.85, "tensor": [[-1.47, -0.01, -0.41], [0.03, -1.78, -0.51], [-0.42, -0.54, -2.28]]}, {"site": "O5", "mean": -1.83, "tensor": [[-2.5, 0.09, -0.04], [0.09, -1.53, -0.15], [-0.03, -0.13, -1.46]]}, {"site": "O6", "mean": -1.87, "tensor": [[-1.61, -0.37, 0.14], [-0.44, -2.61, 0.06], [0.1, -0.04, -1.39]]}, {"site": "O7", "mean": -1.78, "tensor": [[-2.06, -0.28, -0.05], [-0.31, -1.71, 0.17], [-0.02, 0.18, -1.56]]}, {"site": "O8", "mean": -1.88, "tensor": [[-1.59, -0.32, 0.23], [-0.35, -1.66, 0.73], [0.27, 0.67, -2.38]]}]}, "ground_state": {"method": "r²SCAN+U", "program": "dft", "energy_above_hull_meV_per_atom": 0, "magnetic_order": "antiferromagnetic"}, "run_times": {"this_property": ["HSE06 single point (104 atoms, 4 k-points, spin-polarised): 4.1 min on 16 vCPUs (AMD EPYC).", "HSE06 DFPT permittivity and Born charges with their ground state (104 atoms, 4 k-points, spin-polarised): 4.5 h on 32 vCPUs (Intel Xeon).", "Together these used 145 vCPU-hours."]}}